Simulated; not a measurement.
{"formula": "Ta2NbRh", "space_group": "P4_2/mmc", "property": "plasma frequency and Fermi velocity", "method": {"name": "r²SCAN", "program": "The DFT code and BoltzTraP2 26.3.1", "known_error": "In our tests on 28 metals, its plasma frequencies missed the measured ones by 13% in the median and were mostly too high, most of all in the magnets Fe and FeSn, at 1.7 and 2.6 times the measured."}, "notes": ["BoltzTraP2 interpolated the bands from 150 irreducible k-points. The sums over the Fermi surface are at 300 K, without spin–orbit coupling. The plasma frequency is Drude's, unscreened. All electrons are taken to have one mean free path λ, which isn't calculated. Correlations that make electrons heavier are left out."], "structure": {"cell": {"a": 5.161, "c": 5.103}, "sites": [["Ta", "4j", 0.2492, 0, 0], ["Nb", "2f", 0.5, 0.5, 0.25], ["Rh", "2c", 0, 0.5, 0]], "relaxed_in": "r²SCAN", "starting_structure": "a calculated one from the Open Quantum Materials Database"}, "values": {"plasma_frequency_eV": 3.79, "rms_fermi_velocity_1e5_m_per_s": 4.69, "resistivity_times_mean_free_path_1e-16_ohm_m2": 16.7, "lowest_plasma_frequency_eV": 3.7, "highest_plasma_frequency_eV": 3.83, "resistivity_times_mean_free_path_along_best_axis_1e-16_ohm_m2": 15.9, "resistivity_times_mean_free_path_along_worst_axis_1e-16_ohm_m2": 18.5}, "ground_state": {"method": "r²SCAN", "program": "dft", "energy_above_hull_meV_per_atom": 0, "magnetic_order": "none"}, "notes_on_the_results": {"notes": ["The plasma frequency is 3.83 eV in the ab plane and 3.70 along c, with a root mean square of 3.79. On their own k-mesh, these sums have 0.42 states per eV and atom at the Fermi level.", "The resistivity times λ is 15.9 × 10⁻¹⁶ Ω m² in the ab plane and 18.5 along c, with a harmonic mean of 16.7."]}, "run_times": {"this_property": ["r²SCAN single point with band energies, 2 runs (8 atoms, 320 k-points): 13 s (bands at 70 k-points) and 13 s (bands at 150 k-points) on 4 vCPUs (AMD EPYC).", "r²SCAN single point with band energies (8 atoms, 320 k-points, bands at 320 k-points): 15 s on 16 vCPUs (AMD EPYC).", "BoltzTraP2, band interpolation and Boltzmann transport, 2 runs (8 atoms, 8 bands): 7 s (70 irreducible k-points) and 7 s (150 irreducible k-points) on 4 vCPUs (AMD EPYC).", "Together these used 6.7 vCPU-minutes."]}}